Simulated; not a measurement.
{"material": "AlN with Be on 4.17% of the cation sites and O on 4.17% of the anion sites, stress-free", "series": ["AlN with 2 X on cation sites and 2 O on anion sites, in a cell of 48 formula units, stress-free: the element X changes", "AlN with n Be on cation sites and n O on anion sites, in a cell of 48 formula units, stress-free: the number n changes", "Wurtzites with 2 Be on cation sites and 2 O on anion sites, in a cell of 48 formula units, stress-free: the host changes"], "method": "Plane-wave PAW DFT in our DFT code, with static nuclei, in a neutral periodic cell of 48 formula units, Al46Be2N46O2. Structures were searched with the learned potential PET-MAD, which also proposed the steps, and relaxed on r²SCAN+rVV10's forces at the k-point (¼, ¼, ¼). Values in r²SCAN, PBEsol and LDA are each relaxed again in that functional, on its own lattice, and HSE06's are single points on the r²SCAN+rVV10 structures. Energies, gaps and charges are taken on four k-points that include Γ, after a search for lower electronic states, which also tries spin in the main method, and in the others if the gap is narrow. A gap is between the last filled and the first empty level there, a defect's included. The smooth cutoff is centred at 570 eV, or 510 eV in HSE06. The cell's size and c/a are free, and it keeps its hexagonal shape. The cations are in one fixed quasi-random arrangement. Coordinations are Hoppe's effective ones, with their weighted bond lengths. The dopants' and vacancies' sites aren't searched again in the reversed state, so it can differ in energy. Uniform reversal is a climbing elastic band on which the columns of atoms along c are held in step. The atoms are otherwise free. A barrier is its top over the starting state. That top wasn't tested for a second unstable direction, so a lower way may lie beside it. The polarisation is half the charge that a reversal moves along c, by Berry phases. Those phases, and the images' and the reversed state's energies, are at (¼, ¼, ¼). The steepest slope is the field along c at which the band's own path would run downhill throughout. Nothing is relaxed in a field, so it only estimates the intrinsic coercive field. Real films switch by nuclei and moving walls, at lower fields. The free path holds no atoms, and its barrier depends on the cell's size. It was searched with PET-MAD, on which its way between the saddles rests. The other methods have only the saddle that is highest in the main one.", "known_errors": ["The checks against measurements give mean differences, for r²SCAN+rVV10 unless another method is named. Our marks were set beforehand. A value's is in brackets, and changes between compositions or stresses have to be within 50% of their size, with 80% going the right way.", "The polarisation, against the remanent one of AlScN, AlBN, AlYN, AlGdN, GaScN and ZnMgO films: 7% off on 15 values (mark 10%); the changes are 37% off; 6 of 6 go the right way. This met our marks.", "The steepest slope of a uniform reversal's energy against its polarisation, in stress-free cells, against alloy films' coercive fields: 4.0 times as large on 9 values (mark 50%). This missed our marks. In clamped AlScN it's 6 times. Films switch by nuclei and moving walls.", "That slope's relative changes, against those of coercive fields: the changes are 39% off; 12 of 14 go the right way. This met our marks.", "Barriers have no measured values. Other dopants weren't checked, nor the effects of vacancies.", "VASP's r²SCAN+rVV10 differs by 1% on 6 barriers (of 228 meV per formula unit on average).", "In undoped crystals, on 24 barriers (of 409 meV per formula unit on average), the differences from the RPA are 3% for r²SCAN+rVV10, 4% for r²SCAN, 8% for PBEsol, 4% for LDA and 2% for HSE06.", "The free path is searched twice, the second time harder, and the lower sound one is kept. ", "Our DFT code warns that the Berry phases' mesh is coarse, but 2×2×4 k-points changed 7 polarisations by 0.2% at most.", "Another quasi-random arrangement of the dopants changed 12 uniform barriers by 4% on average, and 19 meV per formula unit at most."], "starting_state": {"r²SCAN+rVV10": {"a_A": 3.097, "c_A": 4.95, "c_over_a": 1.598, "mean_u": 0.3806, "least_and_most_buckling_of_a_column_A": [0.58, 0.68], "volume_per_cation_site_A3": 20.56, "by_element": {"Al": {"coordination": 4.0, "bond_A": 1.884, "bader_charge_e": 2.5}, "Be": {"coordination": 3.0, "bond_A": 1.717, "bader_charge_e": 1.73}, "N": {"coordination": 4.0, "bond_A": 1.878, "bader_charge_e": -2.5}, "O": {"coordination": 3.1, "bond_A": 1.852, "bader_charge_e": -1.77}}}, "gap_eV": {"r²SCAN+rVV10": 4.83, "HSE06": 5.57}}, "uniform_reversal": {"by the layered hexagonal structure": {"motion": "Each buckled layer flattens, and buckles the other way.", "barrier_meV_per_formula_unit": {"r²SCAN+rVV10": 227.1, "r²SCAN": 236.1, "PBEsol": 194.7, "LDA": 193.5, "HSE06": 225.6}, "polarisation_uC_per_cm2": {"r²SCAN+rVV10": 134.4, "r²SCAN": 134.1, "PBEsol": 133.2, "LDA": 135.3}, "steepest_slope_as_a_field_there_and_back_MV_per_cm": {"r²SCAN+rVV10": [31.2, 31.5], "r²SCAN": [31.9, 32.4], "PBEsol": [27.2, 27.5], "LDA": [27.6, 28.0]}, "reversed_state's_energy_meV_per_formula_unit": {"r²SCAN+rVV10": 0.8, "r²SCAN": 0.8, "PBEsol": 0.8, "LDA": 0.8}, "r²SCAN+rVV10": {"anions'_mean_travel_against_the_cations_A": 1.182, "effective_charge_of_an_anion_over_that_travel_e": -2.92, "images": {"charge_switched_uC_per_cm2": [0.0, 8.5, 21.6, 42.1, 70.9, 107.3, 136.2, 164.5, 199.8, 227.6, 247.2, 260.2, 268.7], "energy_meV_per_formula_unit": [0.0, 18.3, 69.8, 143.3, 205.4, 225.8, 223.2, 227.4, 205.7, 142.7, 70.5, 19.3, 0.8], "largest_force_left_eV_per_A": 0.07}}, "top": {"r²SCAN+rVV10": {"a_A": 3.259, "c_A": 4.212, "c_over_a": 1.292, "mean_u": 0.5252, "least_and_most_buckling_of_a_column_A": [-0.12, -0.1], "volume_per_cation_site_A3": 19.37, "by_element": {"Al": {"coordination": 4.4, "bond_A": 1.926, "bader_charge_e": 2.53}, "Be": {"coordination": 3.0, "bond_A": 1.784, "bader_charge_e": 1.75}, "N": {"coordination": 4.4, "bond_A": 1.92, "bader_charge_e": -2.53}, "O": {"coordination": 3.9, "bond_A": 1.955, "bader_charge_e": -1.78}}}, "gap_eV": {"r²SCAN+rVV10": 3.93, "HSE06": 4.67}}}}, "lowest_free_path_found": {"search": "PET-MAD relaxed 10 paths, towards 1 reversed state. The one that was kept, by its r²SCAN+rVV10 top, began as the route by the layered hexagonal structure, taken by single columns. It has 22 high summits in PET-MAD, of which r²SCAN+rVV10 refined 1.", "barrier_meV_per_formula_unit": {"r²SCAN+rVV10": 91.7, "r²SCAN": 88.2, "PBEsol": 89.4, "LDA": 92.8, "HSE06": 88.8}, "r²SCAN+rVV10": {"barrier_eV_per_cell": 4.4, "barrier_over_the_lowest_uniform_one": 0.4, "columns_at_the_top": {"under a fifth of the way": 10, "on their way": 1, "over four fifths of the way": 13}}, "top": {"r²SCAN+rVV10": {"a_A": 3.107, "c_A": 5.016, "c_over_a": 1.615, "mean_u": 0.5177, "least_and_most_buckling_of_a_column_A": [-0.69, 0.62], "volume_per_cation_site_A3": 20.97, "by_element": {"Al": {"coordination": 3.9, "bond_A": 1.879, "bader_charge_e": 2.5}, "Be": {"coordination": 3.0, "bond_A": 1.718, "bader_charge_e": 1.73}, "N": {"coordination": 3.9, "bond_A": 1.872, "bader_charge_e": -2.5}, "O": {"coordination": 3.1, "bond_A": 1.869, "bader_charge_e": -1.77}}}, "gap_eV": {"r²SCAN+rVV10": 4.36, "HSE06": 5.08}}}, "changes": {"from": "AlN, stress-free", "the barrier to uniform reversal by the layered hexagonal structure, in meV per formula unit": {"r²SCAN+rVV10": 0.9, "r²SCAN": 1.3, "PBEsol": 0.2, "LDA": -0.6, "HSE06": 2.0, "methods_agree_on_the_sign": "too close to tell"}, "the barrier on the lowest free path found, in meV per formula unit": {"r²SCAN+rVV10": -3.3, "r²SCAN": -3.2, "PBEsol": -3.1, "LDA": -3.2, "HSE06": -3.2, "methods_agree_on_the_sign": "yes"}, "the polarisation that reverses by the layered hexagonal structure, in μC/cm²": {"r²SCAN+rVV10": -0.6, "r²SCAN": -0.6, "PBEsol": -0.6, "LDA": -0.7, "methods_agree_on_the_sign": "yes"}}, "r²SCAN+rVV10_structure_at_the_top_by_the_layered_hexagonal_structure": {"cell_A": [[9.776, 0.0, 0.0], [0.0, 11.289, 0.0], [0.0, 0.0, 8.423]], "fractional_positions": {"Al": "0.0018 0.9989 0.9653; 0.1685 0.2492 0.9639; 0.0000 0.1673 0.2136; 0.1672 0.4162 0.2136; 0.0036 0.0008 0.4630; 0.1675 0.2487 0.4640; 0.0004 0.1669 0.7144; 0.1676 0.4161 0.7143; 0.0001 0.5007 0.9650; 0.1677 0.7515 0.9651; 0.0030 0.6666 0.2180; 0.1702 0.9174 0.2186; 0.0006 0.4994 0.4632; 0.1707 0.7532 0.4629; 0.0033 0.6670 0.7103; 0.1723 0.9190 0.7090; 0.3336 0.0009 0.9727; 0.4989 0.2494 0.9640; 0.3350 0.1653 0.2196; 0.5010 0.4176 0.2142; 0.4991 0.2487 0.4638; 0.3341 0.1622 0.7078; 0.5014 0.4166 0.7136; 0.3340 0.5000 0.9639; 0.5027 0.7490 0.9660; 0.3365 0.6669 0.2149; 0.5019 0.9144 0.2063; 0.3342 0.5001 0.4640; 0.5058 0.7470 0.4615; 0.3350 0.6673 0.7131; 0.4978 0.9167 0.7223; 0.6691 0.9992 0.9617; 0.8337 0.2504 0.9645; 0.6664 0.1660 0.2148; 0.8318 0.4190 0.2140; 0.6677 0.9998 0.4670; 0.8330 0.2508 0.4635; 0.6667 0.1672 0.7134; 0.8322 0.4178 0.7139; 0.6673 0.5011 0.9693; 0.8341 0.7497 0.9567; 0.8340 0.9172 0.2190; 0.6667 0.5040 0.4581; 0.8320 0.7476 0.4723; 0.6667 0.6656 0.7217; 0.8362 0.9168 0.7096", "Be": "0.3164 0.0092 0.4508; 0.6505 0.6588 0.2023", "N": "0.0009 0.0001 0.2272; 0.1667 0.2498 0.2271; 0.9993 0.1670 0.4769; 0.1673 0.4163 0.4771; 0.0014 0.9992 0.7258; 0.1684 0.2488 0.7255; 0.0002 0.1661 0.9760; 0.1667 0.4167 0.9756; 0.0004 0.5004 0.2269; 0.1689 0.7503 0.2276; 0.0013 0.6681 0.4714; 0.1736 0.9213 0.4729; 0.0004 0.5014 0.7261; 0.1678 0.7511 0.7251; 0.9992 0.6685 0.9819; 0.1672 0.9167 0.9793; 0.3385 0.9977 0.2221; 0.5016 0.2505 0.2275; 0.3328 0.1604 0.4717; 0.5013 0.4168 0.4755; 0.3363 0.9992 0.7306; 0.4992 0.2491 0.7249; 0.3338 0.1671 0.9803; 0.5002 0.4162 0.9770; 0.3333 0.5002 0.2266; 0.5073 0.7483 0.2269; 0.3362 0.6677 0.4755; 0.3341 0.5005 0.7261; 0.5004 0.7512 0.7254; 0.3347 0.6673 0.9772; 0.5034 0.9161 0.9739; 0.6655 0.9981 0.2321; 0.8325 0.2507 0.2261; 0.6669 0.1658 0.4771; 0.8324 0.4179 0.4750; 0.6679 0.9982 0.7214; 0.8334 0.2507 0.7267; 0.6670 0.1649 0.9759; 0.8342 0.4169 0.9776; 0.6656 0.5073 0.2223; 0.6696 0.6673 0.4818; 0.8352 0.9146 0.4717; 0.6667 0.4994 0.7298; 0.8369 0.7507 0.7234; 0.6698 0.6684 0.9711; 0.8339 0.9146 0.9820", "O": "0.5071 0.9122 0.4805; 0.8384 0.7517 0.2311"}}, "run_times": ["one route's r²SCAN+rVV10 relaxations and elastic bands in our DFT code, with starts and steps from PET-MAD (96 atoms): 675 s on 8 vCPUs (Intel Xeon).", "a search for paths with PET-MAD, and its r²SCAN+rVV10 saddles in our DFT code, 2 runs (96 atoms): 2,408 to 4,022 s each on 16 vCPUs (AMD EPYC, Intel Xeon).", "r²SCAN+rVV10 single points in our DFT code, with a search for lower electronic states and Bader charges (96 atoms): 559 s on 8 vCPUs (Intel Xeon).", "the phases, bands and saddle relaxed again in r²SCAN, in our DFT code, with steps from PET-MAD (96 atoms): 312 s on 8 vCPUs (Intel Xeon).", "r²SCAN single points in our DFT code, with a search for lower electronic states (96 atoms): 73 s on 8 vCPUs (AMD EPYC).", "the phases, bands and saddle relaxed again in PBEsol, in our DFT code, with steps from PET-MAD (96 atoms): 489 s on 8 vCPUs (Intel Xeon).", "PBEsol single points in our DFT code, with a search for lower electronic states (96 atoms): 218 s on 8 vCPUs (Intel Xeon).", "the phases, bands and saddle relaxed again in LDA, in our DFT code, with steps from PET-MAD (96 atoms): 490 s on 8 vCPUs (Intel Xeon).", "LDA single points in our DFT code, with a search for lower electronic states (96 atoms): 85 s on 8 vCPUs (Intel Xeon).", "HSE06 single points in our DFT code, with a search for lower electronic states (96 atoms): 29 s on one H100.", "r²SCAN+rVV10 single points in our DFT code, with a search for lower electronic states and Berry phases (96 atoms): 107 s on 8 vCPUs (AMD EPYC).", "r²SCAN single points in our DFT code, with a search for lower electronic states and Berry phases (96 atoms): 133 s on 8 vCPUs (Intel Xeon).", "PBEsol single points in our DFT code, with a search for lower electronic states and Berry phases (96 atoms): 122 s on 8 vCPUs (Intel Xeon).", "LDA single points in our DFT code, with a search for lower electronic states and Berry phases (96 atoms): 84 s on 8 vCPUs (Intel Xeon)."]}